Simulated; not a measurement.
{"step": "Al(CH3CH(CH2)CH3)2* + TiCl4* → Al(CH3CH(CH2)CH3)2Cl* + TiCl3*", "abbreviations": {"CH3CH(CH2)CH3": "isobutyl, C4H9"}, "face": "γ-TiAl(110)", "about": "Part of a network of reactions for the thermal atomic layer deposition of TiAl on itself. The slab was cut from the crystal at rev-vdW-DF2's lattice (a = 2.808, c = 4.064 Å), and is 8.4 Å thick, with its lowest 57% of atoms held and Al outermost. Its indices are those of the usual four-atom cell, whose a is √2 times that one. In rev-vdW-DF2 it had the lowest surface energy, by only 1 to 3%, of 8 endings of 5 low-index faces that aren't polar, each in its smallest cell, at chemical potentials midway between those of the film's equilibria with its two neighbouring solids. In rev-vdW-DF2's tests of this slab with Cl, CO and an adatom, a finer k-mesh than the energies' moved an energy of adsorption by up to 0.02 eV (1.3%), a wider cell (where the site was the same) by 0.02 eV (1.4%), and more held layers by 0.09 eV (6.0%), where the percentages are of those energies' mean size. The film is taken to be this form of the crystal, though it may grow in another, or be amorphous. The clean slab has no moment in rev-vdW-DF2, but r²SCAN+rVV10 has a magnetic state that is 5 meV an atom lower, which isn't used.", "method": "Plane-wave PAW DFT in our DFT code. rev-vdW-DF2 made the structures and vibrations, from starts that learned potentials proposed, and r²SCAN+rVV10, optB88-vdW and RPBE are single points on those structures. optB88-vdW is close kin to rev-vdW-DF2, so their agreement shows little, and RPBE has no dispersion, so it binds large fragments too weakly. A star marks what is adsorbed. Each fragment is alone in its cell on a clean face, where a film that grows is crowded and rough. Energies are electronic, with no zero-point energy unless they say so. The slab is Al64Ti48, with its lowest 64 atoms held, in a cell of 1.83 nm² by 27.5 Å, with a dipole correction. Its k-mesh is 2×2 shifted for structures and 2×2 shifted for energies, which are extrapolated from a Gaussian smearing of 0.2 eV. Each energy had a search for lower electronic states. rev-vdW-DF2's also tested for a magnet, and the other methods have spin only where it found one. Wavenumbers are with the slab held still, so by the reduced mass the stretch of a bond to one of its atoms is too low, by up to about half where that atom is much the lighter. Reactants and products are each at their lowest found, and apart, from runs that aren't among those timed here. For a metal complex that any cycle doses, a whole silane, H2, O2, O3 and N2O, that is only among the forms in which it lands from the gas. Atoms count as bonded within 1.22 times the sum of their covalent radii plus 0.1 Å, and hollows of different stacking aren't told apart.", "search": "The learned potential PET-MAD began 18 scans and 40 guesses with the bonds half made, and refined the lowest, which it also tried at 24 other places. Another learned potential climbed from 32 copies of the lowest tops. DFT tried 2 of the lowest paths, and a lower one may exist. Moves between sites and conformers are taken to be faster than the step. One calculator jumped between all these structures, which is the likely cause of any warning on its trajectory's energy.", "known_errors": ["Against 15 barriers of small molecules on Ru, Rh, Ir and NiAl, derived from measurements (three are those of functionals that match molecular beams, one of them RPBE), the mean absolute error was 0.41 eV (46% of the mean size) in rev-vdW-DF2, 0.50 (55%) in r²SCAN+rVV10, 0.35 (39%) in optB88-vdW and 0.16 (18%) in RPBE. On average rev-vdW-DF2 put the 7 from the gas 0.56 eV (77%) too low, the 5 splittings on the surface 0.29 eV (31%) too low and the 3 recombinations 0.28 eV (22%) too high. In rev-vdW-DF2, 29 differences between them of over 0.2 eV (0.87 on average) were 58% off, and 86% had the right sign. So rev-vdW-DF2 missed our pass mark (0.2 eV and 25%, with differences under 50% off and 85% right in sign). RPBE met it. Trends between faces are barely tested. No measured case had a halogen, a precursor or a large ligand, or was on Mo or a silicide.", "In all 26 whole reactions that were checked against tabulated enthalpies (of metal halides, carbonyls and RuO₄), all four methods put the way from the gaseous precursor to the film too far uphill, by a mean 1.6 to 1.9 eV a molecule (47% to 57% of the mean size). Their spread doesn't show this error, and how it's shared among the steps is unknown.", "A random 162 steps were searched again on PET-MAD alone, about three times as hard and from another seed. In rev-vdW-DF2 its top was over 0.1 eV lower (about 14% of a typical barrier) in 24, and that much higher in 11. Only 10 of the lower ones were converged saddles that lead to the products, and those were at most 0.5 eV lower.", "As a test of the program alone, VASP made r²SCAN+rVV10 single points on the same structures for 1099 steps of smaller fragments without spin. Its barriers differed from our DFT code's by a mean 0.004 eV (0.6% of their mean size), and by at most 0.03."], "outcome": "The top is a saddle that was converged on DFT's forces, with a negative curvature along its mode. DFT relaxations from its two sides gave the structures before and after it. Those could stop at 0.05 eV/Å, so either may be a shelf and no true minimum.", "top_above_the_reactants_eV": {"rev-vdW-DF2": 0.44, "r²SCAN+rVV10": 0.52, "optB88-vdW": 0.4, "RPBE": 0.44, "range": "0.12 eV, 27% of their mean size (0.12 eV without RPBE)"}, "reaction_energy_eV": {"rev-vdW-DF2": 0.32, "r²SCAN+rVV10": 0.36, "optB88-vdW": 0.31, "RPBE": 0.24, "range": "0.12 eV, 39% of their mean size (0.05 eV without RPBE)", "signs": "agree"}, "rates": {"about": "By transition-state theory, at kT/h over the highest in free energy of the top and the two sides, with no tunnelling, diffusion or count of equivalent paths. Where two fragments meet, a constant is per site, and is to be multiplied by both coverages. The adsorbate's atoms vibrate harmonically on a rigid slab, with imaginary modes and those under 50 cm⁻¹ raised to that, which understates the entropy of what is loosely bound.", "°C": [200, 300, 400], "forward": {"rev-vdW-DF2_zero_point_change_to_the_top_eV": -0.01, "rev-vdW-DF2_prefactor_over_the_top_at_300_°C_per_s": "5.5e+12", "log10_rate_constant_per_s": {"rev-vdW-DF2": [8.1, 8.9, 9.5], "r²SCAN+rVV10": [7.3, 8.3, 8.9], "optB88-vdW": [8.5, 9.3, 9.8], "RPBE": [8.1, 9.0, 9.5], "range": [1.2, 1.0, 0.9], "range_without_RPBE": [1.2, 1.0, 0.9]}}, "backward": {"rev-vdW-DF2_zero_point_change_to_the_top_eV": 0.0, "rev-vdW-DF2_prefactor_over_the_top_at_300_°C_per_s": "2.1e+12", "log10_rate_constant_per_s": {"rev-vdW-DF2": [11.1, 11.3, 11.5], "r²SCAN+rVV10": [10.7, 11.0, 11.2], "optB88-vdW": [11.4, 11.6, 11.7], "RPBE": [10.3, 10.6, 10.9], "range": [1.1, 1.0, 0.8], "range_without_RPBE": [0.7, 0.6, 0.5]}}}, "in_rev-vdW-DF2": {"apart": {"Al(CH3CH(CH2)CH3)2*": "Al to 3 Al and 1 Ti; C to 1 Al", "TiCl4*": "Ti to 4 Al and 1 Ti; Cl to 1 Al (×4)", "Al(CH3CH(CH2)CH3)2Cl*": "Al to 3 Al and 1 Ti; C to 1 Al; Cl to 1 Al", "TiCl3*": "Ti to 4 Al and 1 Ti; Cl to 1 Al (×3)"}, "along_the_path": {"before": {"eV_against_the_top_on_the_structures_mesh": -0.59, "parting_Ti28–Cl31_Å": 2.44, "forming_Al1–Cl31_Å": 4.69, "bonded": "Al to 3 Al and 1 Ti; C to 1 Al; Ti to 4 Al and 1 Ti; Cl to 1 Al (×4)"}, "top": {"eV_against_the_top_on_the_structures_mesh": 0.0, "parting_Ti28–Cl31_Å": 4.09, "forming_Al1–Cl31_Å": 3.45, "bonded": "Al to 3 Al and 1 Ti; C to 1 Al; Ti to 4 Al and 1 Ti; Cl to 1 Al (×4)"}, "after": {"eV_against_the_top_on_the_structures_mesh": -0.16, "parting_Ti28–Cl31_Å": 4.55, "forming_Al1–Cl31_Å": 2.42, "bonded": "Al to 3 Al and 1 Ti; C to 1 Al; Ti to 4 Al and 1 Ti; Cl to 1 Al (×4)"}}, "at_the_top": {"bonds_to_the_slab_Å": {"Al1–Al(s)": [2.57, 2.88, 2.96], "Al1–Ti(s)": [2.69], "C2–Al(s)": [2.19], "Ti28–Ti(s)": [2.67], "Ti28–Al(s)": [2.84, 2.88, 2.93, 3.02], "Cl29–Al(s)": [2.39], "Cl30–Al(s)": [2.41], "Cl31–Al(s)": [2.27], "Cl32–Al(s)": [2.47]}, "own_bonds_Å": {"Al1–C2": 2.31, "C2–C5": 1.54, "C5–C7": 1.53, "C5–C11": 1.53, "Al1–C15": 1.99, "C15–C18": 1.54, "C18–C20": 1.53, "C18–C24": 1.53, "Ti28–Cl29": 2.42, "Ti28–Cl30": 2.4, "Ti28–Cl32": 2.35}, "bader_charge_e": -2.5, "bader_charges_e": {"Al1": 0.96, "C2": -0.84, "C5": 0.08, "C7": 0.02, "C11": 0.01, "C15": -0.67, "C18": 0.07, "C20": 0.02, "C24": 0.03, "Ti28": 1.15, "Cl29": -0.76, "Cl30": -0.76, "Cl31": -0.82, "Cl32": -0.73}, "work_function_eV": {"clean": 4.27, "with_it": 4.43}, "d_band_centre_of_the_bonded_atoms_when_clean_eV": 1.13, "moment_of_the_cell_μB": 0.23, "largest_move_of_a_slab_atom_Å": 0.34, "wavenumbers_cm-1": "36i 45 50 58 61 68 73 79 84 88 96 97 101 120 128 138 140 141 153 163 168 181 207 218 229 239 241 244 270 272 285 289 339 354 362 380 393 423 499 534 620 652 801 806 890 904 928 931 939 941 981 988 1044 1046 1138 1146 1155 1160 1173 1184 1284 1292 1300 1311 1345 1347 1355 1363 1370 1386 1426 1428 1436 1437 1446 1448 1450 1452 2723 2830 2872 2905 2915 2917 2926 2928 2940 2953 2971 2981 2989 2991 2995 2997 2998 3000", "structure_Å": "Al1 0.00 0.00 1.40; C2 2.00 0.65 2.36; H3 3.09 0.68 2.15; H4 1.89 -0.41 2.69; C5 1.76 1.60 3.55; H6 0.67 1.73 3.70; C7 2.35 1.01 4.83; H8 1.91 0.03 5.06; H9 3.44 0.88 4.73; H10 2.17 1.67 5.69; C11 2.34 2.99 3.27; H12 2.15 3.67 4.11; H13 1.91 3.44 2.37; H14 3.44 2.92 3.13; C15 -0.94 -0.61 3.05; H16 -1.96 -0.19 2.96; H17 -0.51 -0.15 3.95; C18 -1.03 -2.13 3.25; H19 -1.32 -2.61 2.28; C20 0.31 -2.74 3.68; H21 0.63 -2.32 4.65; H22 1.10 -2.54 2.95; H23 0.23 -3.83 3.79; C24 -2.14 -2.51 4.24; H25 -2.22 -3.60 4.36; H26 -1.94 -2.07 5.23; H27 -3.12 -2.13 3.90; Ti28 -5.15 3.35 1.48; Cl29 -7.35 3.04 2.43; Cl30 -4.91 5.51 2.47; Cl31 -1.14 3.14 2.26; Cl32 -4.47 1.30 2.40; Ti(s) -0.47 0.18 -1.24; Al(s) 1.98 1.13 0.23; Al(s) -0.44 2.65 0.15; Al(s) -0.62 -2.42 -0.04; Ti(s) -5.10 3.35 -1.19; Al(s) -7.48 2.49 0.11; Al(s) -4.95 5.93 0.10; Al(s) -5.13 0.83 0.07; Al(s) -2.72 4.30 -0.05"}}, "notes": ["Whatever has over nine atoms other than H is in a wider cell than the rest. Each energy is taken against its own cell's clean slab."], "doubts": ["Some of these results are doubtful; see the notes after them."], "notes_on_the_results": {"doubts": ["TiCl3* has a moment, but r²SCAN+rVV10 would make the whole slab a magnet. So that method ran without spin, and its energy includes rev-vdW-DF2's change with spin, of -0.01 eV.", "TiCl3* has a moment in RPBE that differs from rev-vdW-DF2's by over 2 μB, so that energy may include the slab's own magnetism.", "The top has a moment, but r²SCAN+rVV10 would make the whole slab a magnet. So that method ran without spin, and its energy includes rev-vdW-DF2's change with spin, of -0.00 eV.", "The top has a moment in RPBE that differs from rev-vdW-DF2's by over 2 μB, so that energy may include the slab's own magnetism.", "The top had the program's warning on its electronic state: unconfirmed state.", "The minimum just before the top, with the reactants side by side, lies 0.15 eV below them apart, so the barrier from there is that much higher."]}, "run_times": ["a search for a fragment's poses with the learned potential PET-MAD (139 atoms): 1,847 s on 16 vCPUs (Intel Xeon).", "a search for a step's saddles with the learned potential PET-MAD (144 atoms): 3,495 s on 16 vCPUs (AMD EPYC).", "rev-vdW-DF2 search for a saddle and its ends in our DFT code, with the learned potential PET-MAD choosing the steps, 2 runs (144 atoms): 1,609 to 3,277 s each on 16 vCPUs (Intel Xeon).", "rev-vdW-DF2 relaxation of a slab in our DFT code (112 atoms): 58 s on 16 vCPUs (AMD EPYC).", "rev-vdW-DF2 single point on a slab in our DFT code, with a search for lower electronic states, 4 runs (112 to 144 atoms): 32 to 607 s each on 16 vCPUs (AMD EPYC).", "r²SCAN+rVV10 single point on a slab in our DFT code, with a search for lower electronic states, 2 runs (112 to 144 atoms): 96 to 388 s each on 16 vCPUs (AMD EPYC, Intel Xeon).", "optB88-vdW single point on a slab in our DFT code, with a search for lower electronic states, 2 runs (112 to 144 atoms): 53 to 855 s each on 16 vCPUs (AMD EPYC).", "RPBE single point on a slab in our DFT code, with a search for lower electronic states, 2 runs (112 to 144 atoms): 35 to 772 s each on 16 vCPUs (AMD EPYC).", "searches for saddles and their ends with a learned potential, and not DFT (144 atoms): 24 s on one shared H100.", "rev-vdW-DF2 force constants of an adsorbate by finite differences in our DFT code, 6 runs (144 atoms): 1,746 to 2,993 s each on 16 vCPUs (AMD EPYC, Intel Xeon)."]}